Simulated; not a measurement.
{"formula": "Cs2NaVCl6", "space_group": "Fm-3m", "property": "magnetic ground state among collinear orders", "method": {"name": "r²SCAN+U+rVV10 (U = 1 eV on V)", "program": "dft", "known_error": "On oxides and halides with a U in our tests, it told rightly whether a magnet has a net moment or is an antiferromagnet in 158 of 184, missed measured ordered moments by 0.3 μB on average, and gave an order to 10 of 11 that really have none. Its competing phases and elements may have used one too. Put on one zero, their energies agreed within 0.13 meV per atom in nine of ten, but about one magnetic run in fifty ended in another state."}, "notes": ["The moments are spins alone, and a site's is that within a sphere whose radius is about 0.4 of its atom's shortest bond.", "In our tests on five chlorides and bromides, the gap in r²SCAN with a U was up to 1.5 eV too narrow."], "caution": "Some of these results are doubtful; see the notes after them.", "structure": {"cell": {"a": 10.259}, "sites": [["Cs", "8c", 0.25, 0.25, 0.25], ["Na", "4a", 0, 0, 0], ["V", "4b", 0.5, 0.5, 0.5], ["Cl", "24e", 0.2664, 0, 0]], "relaxed_in": "r²SCAN+U+rVV10 (U = 1 eV on V)", "starting_structure": "a measured one from the Crystallography Open Database"}, "values": {"magnetic_order": "ferromagnetic", "kind_of_order_is_decided_in_this_method": false, "net_moment_μB_per_formula_unit": 2.0, "magnetisation_T": 0.086, "site_moments_μB": {"V": 1.75}, "list_of_orders": [{"order": "spins opposed in half of the V–V pairs at 7.25 Å", "energy_meV_per_magnetic_atom": -0.2}, {"order": "spins opposed in 2/3 of the V–V pairs at 7.25 Å", "energy_meV_per_magnetic_atom": -0.1}, {"order": "parallel spins", "energy_meV_per_magnetic_atom": 0}, {"order": "no moments", "energy_meV_per_magnetic_atom": 2038}]}, "ground_state": {"method": "r²SCAN+U+rVV10", "program": "dft", "energy_above_hull_meV_per_atom": 0}, "notes_on_the_results": {"notes": ["By their coarse meshes of k-points, the list's energies can be several meV off.", "The magnetic order is undecided, since the lowest states are too close to rank with confidence. One of them has opposed spins and no net moment, and the values are for another. The spins lie 7.3 Å or more apart and hardly couple, so they would be paramagnetic at all but the lowest temperatures.", "No state is clearly lower than this one, of those found from four collinear starts. The list's distances and energies, per V, are from rougher runs with fewer k-points, on the structure relaxed from parallel spins. With the full k-points, and relaxed only where that promised a gain, the best other state lies 0.2 meV per V lower. That is so slight that parallel spins are shown by convention. The gap depends on the order: in r²SCAN+U+rVV10 and on the same k-points, another state, with opposed spins and no net moment, has a gap that is 0.11 eV wider. In the list, the state at +2038 is a metal.", "The electrons with a U may settle in several states, and this is the lowest that a search found in this cell. The orbitals with a U have less symmetry than the starting structure, and the atoms were free to follow. A run that starts from free atoms' orbitals, with high parallel spins, ends instead in a metal. Before DFT's relaxation, which may have begun from a structure that a learned potential had relaxed, that lies 47 meV per atom above the lowest state that a search of the orbitals finds."]}}